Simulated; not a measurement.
{"formula": "CePd2Sn4", "space_group": "Cmcm", "property": "electric field gradients and quadrupole couplings", "method": {"name": "r²SCAN", "program": "our DFT code", "known_error": "In our tests on 74 crystals, none a known magnet or with a U, 83 quadrupole couplings lay typically 10% from the measured ones, but small ones can be far off, and in four salts with nearly degenerate d orbitals Fe's Mössbauer splittings were mostly 1.6 to 3 times too large."}, "notes": ["The gradients are for atoms at rest. Vzz is the tensor's principal value of largest size. A coupling is the size of eQVzz/h, for the isotope's tabulated quadrupole moment Q (Stone, IAEA, INDC(NDS)-0833, 2021). A site's number counts its element's sites in the structure's order.", "Spin–orbit coupling is left out, which can move the gradients at and beside Ce and Sn. In our tests it moved some heavy elements' by next to nothing, and Bi's in Bi₂Se₃ by over half.", "The gradient at Pd is what is left of large parts that cancel. In our repeats of gradients over 0.3 × 10²¹ V/m² that passed our other checks, our DFT code's and VASP's sizes differed by over a quarter at 3 of 36 sites of Pd and 12 of 55 of Pt.", "The gradients are those of the magnetic state, whose order, uneven filling of the orbitals or slight distortion can give a site a gradient or an asymmetry that the structure's symmetry forbids. Where it makes a site's atoms differ, the largest is given. An NQR line leaves out the hyperfine field of that order, which would split it.", "The remaining notes are on the crystal's structure and ground state.", "r²SCAN leaves the 4f electron of trivalent Ce at the Fermi level, which can make an insulator a metal. A partly filled 4f shell has several states in r²SCAN, and a calculation can end in one that is up to 0.1 eV per atom above the lowest. r²SCAN puts grey tin, the reference for Sn, about 0.1 eV per atom too far below white tin, the metal (against the real difference in Mehl et al., arXiv:2010.07168). So a metal's formation energy can be about 0.1 eV too high for each Sn atom, as our fit to measured intermetallics also finds, with a wide scatter. That changes its energy above the hull only where elemental Sn is a competing phase.", "r²SCAN can give a metal moments that are too large, or that the real one lacks, and can choose the wrong order."], "caution": "Some of these results are doubtful; see the notes after them.", "values": {"sites": {"Ce": {"Vzz_1e21_V_per_m2": null}, "Pd": {"Vzz_1e21_V_per_m2": -0.9, "asymmetry": 0.9, "Vzz_axis": "along a", "isotope": "105Pd", "quadrupole_coupling_size_MHz": 14.3, "highest_NQR_line_MHz": 3.84}, "Sn1": {"Vzz_1e21_V_per_m2": 12.5, "asymmetry": 0.11}, "Sn2": {"Vzz_1e21_V_per_m2": -14.9, "asymmetry": 0.08}}}, "structure": {"cell": {"a": 16.461, "b": 6.342, "c": 6.168}, "sites": [["Ce", "4c", 0, 0.2305, 0.25], ["Pd", "8e", 0.171, 0, 0], ["Sn", "8g", 0.0872, 0.722, 0.25], ["Sn", "8g", 0.2013, 0.349, 0.25]], "relaxed_in": "r²SCAN", "starting_structure": "a calculated one from the Materials Project"}, "ground_state": {"method": "r²SCAN", "program": "our DFT code", "energy_above_hull_meV_per_atom": 3, "magnetic_order": "ferromagnetic", "kind_of_order_is_decided_in_this_method": false}, "notes_on_the_results": {"notes": ["In 10²¹ V/m², Vzz comes out as +4.58 (asymmetry 0.71) at Ce. That isn't given as a value, since the f shell may be partly filled, and this calculation can't be relied on for which of its orbitals are filled.", "At Pd, a coarser mesh of k-points changes the gradient by 9%.", "By Löwdin's projections, Pd's d orbitals hold 9.32 electrons, and dxy + dx²−y² − (dxz + dyz)/2 − dz² is 0.00, with z along the axis of Vzz. These counts move charge from anions to cations, so they compare only between sites with like neighbours, and to about 0.03 electron. A positive imbalance makes Vzz more positive, but uneven p orbitals, which aren't counted, often outweigh it.", "At Sn1 and Sn2, a coarser mesh of k-points may change the gradient by up to a quarter, or by 0.04 × 10²¹ V/m² where it is small.", "Where the asymmetry is near 1, Vzz's sign and axis say little.", "The remaining notes are on the crystal's structure and ground state.", "The magnetic order is undecided, since the lowest states are too close to rank with confidence.", "A distortion to a lower symmetry strains the crystal by up to 0.2% and shifts atoms by up to 0.01 Å, which is averaged out in the structure that is given."]}, "run_times": {"this_property": ["Our DFT code, r²SCAN single point with electric field gradients, 2 runs (28 atoms, 168 k-points, spin-polarised): 13 to 26 min each on 16 vCPUs (AMD EPYC).", "Our DFT code, r²SCAN single point with electric field gradients (28 atoms, 96 k-points, spin-polarised): 36 min on 32 vCPUs (Intel Xeon).", "Our DFT code, r²SCAN single point with electric field gradients, with its SCF unconverged, 2 runs (28 atoms, spin-polarised): 15 min (96 k-points) and 45 min (168 k-points) on 16 vCPUs (AMD EPYC).", "Our DFT code, r²SCAN single point, with its SCF unconverged (28 atoms, 144 k-points, spin-polarised): 23 min on 16 vCPUs (AMD EPYC).", "Our DFT code, r²SCAN single point (28 atoms, 144 k-points, spin-polarised): 36 min on 32 vCPUs (AMD EPYC).", "Together these used 71 vCPU-hours."]}}